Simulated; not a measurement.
{"formula": "Ti3Fe8Ge", "space_group": "R3m", "property": "orbital make-up of the electronic states", "method": {"name": "r²SCAN, with Löwdin's projections of the states", "program": "our DFT code", "known_error": "In our tests on 61 crystals, our DFT code and VASP agreed within 0.05 eV on a centre and 1 point on a share nine times in ten, but another choice of orbitals often changes a share by 10 to 60% of itself, and typically moves a centre by 0.1 eV, or by 0.3 for an early metal's d and 0.7 for a metal's p."}, "notes": ["Our DFT code projects the states on free atoms' orbitals, made orthogonal by Löwdin's method, and our own script averages over energy, so counts and shares are approximate.", "A shell's centre is the mean energy of the middle 80% of its filled states, over all its element's atoms, and its marks are the means around their 10% and 90% points. Its count includes its share of the bonds, so a formally empty shell has one too.", "Energies are from the Fermi level, and states are counted down to −12 eV, or −17 for Ti 3d, Ge 4s and Ge 4p. A shell may have gaps between its marks, so its centre is a mean and needn't be a level. Weight in a distant band can pull a mark far out, and the centre too.", "Densities of states are of both spins, and are converged to about 5%, except beside narrow peaks and in dips. Those at the Fermi level are averaged over about 0.1 eV, so beside a steep edge they take in its tail.", "The rest of the states lies in shells that aren't named, such as most elements' outer s, or in no orbital, as between the atoms. Most metals' empty p shells aren't projected on, so their neighbours' counts and shares take in part of that weight.", "The remaining notes are on the crystal's structure and ground state.", "r²SCAN puts the magnetic metals Cr, Fe and Co too low in energy beside many of their compounds, so one that has been made can seem unstable, most of all where that element is among its competing phases.", "r²SCAN can give a metal moments that are too large, or that the real one lacks, and can choose the wrong order."], "values": {"filled_shells": {"Ti 3d": {"electrons_per_atom": 2.9, "centre_eV": -1.99, "lower_mark_eV": -4.2, "upper_mark_eV": -0.6}, "Fe 3d": {"electrons_per_atom": 6.8, "centre_eV": -2.59, "lower_mark_eV": -4.5, "upper_mark_eV": -0.9}, "Ge 4s": {"electrons_per_atom": 1.5, "centre_eV": -9.33, "lower_mark_eV": -10.4, "upper_mark_eV": -3.7}, "Ge 4p": {"electrons_per_atom": 3.3, "centre_eV": -3.98, "lower_mark_eV": -6.3, "upper_mark_eV": -0.9}}, "states_at_the_fermi_level_per_eV_per_atom": 0.54, "mean_states_per_eV_per_atom_in_ranges_from_the_fermi_level": {"−1.5 to 0 eV": 1.06, "−0.3 to 0 eV": 0.47, "0 to 0.3 eV": 0.51, "0 to 1.5 eV": 0.84}, "shares_at_the_fermi_level_percent": {"Fe 3d": 55, "Ti 3d": 24, "Ge 4p": 6, "the rest": 15}, "states_at_the_fermi_level_per_eV_per_atom_of_its_element": {"Ti 3d": 0.52, "Fe 3d": 0.45, "Ge 4s": 0.026, "Ge 4p": 0.38}}, "structure": {"cell": {"a": 4.816, "c": 23.599}, "sites": [["Ti", "3a", 0, 0, 0], ["Ti", "3a", 0, 0, 0.1272], ["Ti", "3a", 0, 0, 0.5046], ["Fe", "3a", 0, 0, 0.3141], ["Fe", "3a", 0, 0, 0.8141], ["Fe", "9b", 0.1666, 0.8334, 0.3977], ["Fe", "9b", 0.1672, 0.8328, 0.8972], ["Ge", "3a", 0, 0, 0.628]], "relaxed_in": "r²SCAN", "starting_structure": "a guess, made by putting other elements into a known structure and scaling its cell"}, "ground_state": {"method": "r²SCAN", "program": "our DFT code", "energy_above_hull_meV_per_atom": 91, "magnetic_order": "ferrimagnetic"}, "notes_on_the_results": {"notes": ["Within 1.5 eV of the Fermi level the density of states, per eV and atom and averaged over about 0.1 eV, is highest (2.13) at the lower end of that range. Within 1.5 eV of the Fermi level it is lowest (0.44) at −0.15 eV."]}, "run_times": {"this_property": ["Our DFT code, r²SCAN single point with density of states (12 atoms, 9×9×9 k-mesh, 16×16×16 k-mesh for the density of states, spin-polarised): 1.9 min on 16 vCPUs (AMD EPYC)."]}}